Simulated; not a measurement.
{"formula": "Zn2VO4", "space_group": "C2/m", "property": "effective masses", "method": {"name": "r²SCAN+U without spin–orbit coupling or phonons, as the bare bands' conductivity masses, averaged over each edge's carriers at 300 K", "program": "The DFT code and BoltzTraP2 26.3.1"}, "notes": ["A carrier's mass is the harmonic mean over directions.", "The distance to the next band is the least at one k-point, among the states within 0.1 eV of the edge.", "A density-of-states mass is that of one band with both spins which would hold as many carriers.", "The moments are held in their order, which a real crystal may have lost at 300 K. Another order, even of nearly the same energy, can halve or double a heavy mass.", "These masses can depend strongly on the U, and with the same U two codes differed by a quarter in one of our tests. Real carriers in such a crystal may hop as small polarons, which are left out.", "Coordinates of k are in the reciprocal axes of the conventional cell.", "The remaining notes are on the crystal's structure and ground state.", "r²SCAN+U can choose the wrong magnetic order, or give one to a crystal that really has none.", "A U can give moments to a compound with one d electron that really has none, as it does the metal SrVO₃, and VO₂, whose ions really pair."], "caution": "Some of these results are doubtful; see the notes after them.", "structure": {"cell": {"a": 10.351, "b": 3.064, "c": 5.082, "beta": 114.78}, "sites": [["Zn", "4i", 0.3168, 0, 0.3391], ["V", "2a", 0, 0, 0], ["O", "4i", 0.1265, 0, 0.3917], ["O", "4i", 0.3902, 0, 0.0557]], "relaxed_in": "r²SCAN+U (U = 1 eV on V)", "starting_structure": "a calculated one from the Alexandria database"}, "values": {"electron_mass_mₑ": 3.7, "electron_masses_by_direction_mₑ": {"at 8° from the normal to the ab plane": 2.2, "along b": 3.4, "at 8° from a": 14}, "electron_density_of_states_mass_mₑ": 6.3, "effective_density_of_conduction_states_at_300_K_per_cm3": 4e+20, "conduction_bottom_at": "near k = (0.28, 0.33, −0.5)", "distance_to_the_next_conduction_band_of_its_spin_eV": 0.07, "distance_to_the_conduction_bottom_of_the_other_spin_eV": 0.8, "hole_mass_mₑ": 2.3, "hole_masses_by_direction_mₑ": {"along b": 1.1, "at 6° from a": 3.3, "at 6° from the normal to the ab plane": 13}, "hole_density_of_states_mass_mₑ": 4.1, "effective_density_of_valence_states_at_300_K_per_cm3": 2.1e+20, "valence_top_at": "near k = (0.91, 0.23, −0.38)", "distance_to_the_next_valence_band_of_its_spin_eV": 0.97, "distance_to_the_valence_top_of_the_other_spin_eV": 0.79}, "ground_state": {"method": "r²SCAN+U", "program": "dft", "energy_above_hull_meV_per_atom": 73, "magnetic_order": "ferromagnetic"}, "notes_on_the_results": {"notes": ["The gap of these bands, 1.25 eV, is well under HSE06's, 2.84, but HSE06 can overstate the gaps of such compounds, so either may be the nearer.", "The remaining notes are on the crystal's structure and ground state.", "The crystal's relaxation moved far from the starting structure.", "Another structure of this formula, one from the Materials Project in space group Imma, lies 52 meV per atom below the crystal."], "on_the_method": {"known_error": "We have no test on magnets or on bands as narrow as its electrons', whose masses depend strongly on the functional and the U, and whose real carriers often hop as small polarons."}}, "run_times": {"this_property": ["r²SCAN+U single point with band energies, 5 runs (7 atoms, 576 k-points, spin-polarised): from 11 s (bands at 218 k-points) to 16 s (bands at 320 k-points) on 16 vCPUs (AMD EPYC), summing to 67 s.", "r²SCAN+U single point with band energies (7 atoms, 576 k-points, bands at 2 k-points, spin-polarised): 13 s on 4 vCPUs (AMD EPYC).", "BoltzTraP2, band interpolation and Boltzmann transport (7 atoms, 3 bands, 731 irreducible k-points): 21 s on 4 vCPUs (AMD EPYC).", "Together these used 20 vCPU-minutes."]}}